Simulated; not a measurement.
{"formula": "SnHPO3", "space_group": "Cc", "property": "spin–orbit splittings at the band edges", "method": {"name": "r²SCAN with spin–orbit coupling", "program": "dft", "known_error": "In our tests on 11 semiconductors with no atom heavier than tellurium, r²SCAN's split-off energies were typically 5% under the measured ones (in Carrier and Wei, arXiv:cond-mat/0403409), while its gaps are usually too narrow, and its spin splittings have had only one test against measurement (Sakano et al., arXiv:1205.3005)."}, "notes": ["The bands, and so the gap, were made self-consistent with spin–orbit coupling, with no atom moved.", "Coordinates of k are in the reciprocal axes of the conventional cell.", "The remaining notes are on the crystal's structure and ground state.", "The gap in r²SCAN+rVV10 is typically 20 to 30% too narrow, by our tests."], "values": {"r²SCAN_gap_without_the_coupling_eV": 3.82, "r²SCAN_gap_with_the_coupling_eV": 3.77, "valence_top_at": "Γ", "conduction_bottom_at": "near k = (0.23, 0.01, −0.57)", "valence_spin_splitting_meV": 0, "valence_spin_splitting_coefficient_α_eV_Å": 0.06, "conduction_spin_splitting_meV": 66}, "structure": {"cell": {"a": 7.053, "b": 12.112, "c": 4.649, "beta": 122.48}, "sites": [["Sn", "4a", 0, 0.1333, 0], ["H", "4a", 0.055, 0.44, 0.5662], ["P", "4a", 0.3983, 0.1381, 0.8413], ["O", "4a", 0.0363, 0.2803, 0.2772], ["O", "4a", 0.2231, 0.0745, 0.5239], ["O", "4a", 0.2953, 0.1937, 0.0248]], "relaxed_in": "r²SCAN+rVV10", "starting_structure": "a measured one from the Crystallography Open Database"}, "ground_state": {"method": "r²SCAN+rVV10", "program": "dft", "energy_above_hull_meV_per_atom": 6, "magnetic_order": "none"}, "notes_on_the_results": {"notes": ["Without the coupling, neither edge is a threefold level that lies clear of the other bands, so no split-off energy is given.", "Spins at the valence edge: the band's two branches lie within 1 meV of each other. Near Γ they part by 2αk, with a linear coefficient α of 0.06 eV Å along [0 1 0], under 0.05 roughly along [1 0 3], and next to nothing at right angles to both. The spins mix Rashba's pattern with Dresselhaus's. Their component along any one axis makes up at most 86% of their squared length, with each direction of k weighted by its splitting squared. Rashba's pattern makes up 63% of the spins' squared length, with the same weights.", "Spins at the conduction edge: the band's two branches lie 66 meV apart, with their spins along [0 1 0]. The edge is a valley away from the k-points at which time reversal makes them meet, so it has no linear coefficient. Of such points the band comes nearest to the edge at the zone-boundary point k = (0, 0, 0.5), 58 meV higher, near which its branches part by 2αk, with α of 0.72 eV Å along [3 0 2], 0.14 roughly along [0 0 1], and next to nothing at right angles to both."]}, "run_times": {"this_property": ["r²SCAN single point, 2 runs (12 atoms): 9 s (60 k-points) and 21 s (216 k-points) on 4 vCPUs (AMD EPYC).", "r²SCAN single point with band energies (12 atoms, 60 k-points, bands at 119 k-points): 11 s on 16 vCPUs (AMD EPYC).", "r²SCAN single point with band energies, 2 runs (12 atoms, 60 k-points): 11 s (bands at 17 k-points) and 14 s (bands at 32 k-points) on 4 vCPUs (AMD EPYC).", "r²SCAN+SOC single point with band energies (12 atoms, 60 k-points, with a search for the band edges over many further k-points): 24 s on 16 vCPUs (AMD EPYC).", "Together these used 13 vCPU-minutes."]}}